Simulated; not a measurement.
{"film": "amorphous SiOₓ with x = 1.5", "gas": "HCl", "bond": "Si–Si", "reaction": "Si–Si + HCl → Si–Cl + H–Si", "method": "Plane-wave PAW DFT in VASP 6.6.1, at Γ, in fixed periodic cells with one molecule and no spin. The learned potential PET-MAD, with D3(BJ), proposed paths from each bond's roomiest sides, chose the bonds that DFT repeats, and chose the optimiser's steps. r²SCAN+rVV10 converged every minimum and saddle on its own forces at 400 eV, and relaxed down both sides of each saddle. Vibrations, and the energies that an outcome or a doubt quotes, are also at those settings. The other energies are single points at those structures, at 600 eV and with harder PAW datasets for most non-metals, in r²SCAN+rVV10, r²SCAN, rev-vdW-DF2 and PBE0-D3(BJ), of which the last three may prefer other structures. The top and the products were also tried as a triplet and with opposed spins, in r²SCAN+rVV10.", "cells": "The film is modelled by 5 periodic cells, with no surface, which were chosen from 12 for a low energy and a wide gap. Each was built from chosen groups, with no dangling bond, by Wooten, Winer and Weaire's bond switching on our own rough springs, at a chosen 2.2 g/cm³, so its chemistry is assumed, and a deposited film has more defects. The learned potential PET-MAD-S 1.6 then relaxed each, with or without a brief anneal, and kept whichever of 60 or more local disturbances lowered it, and r²SCAN+rVV10 relaxed it to zero stress. This record uses 3 of them, with their atoms relaxed again in VASP.", "atoms_in_a_cell": {"Si": 44, "O": 66}, "check_against_measurements": "These reactions missed our check against the literature, which is thin, and covers only H₂O and H₂ at Si–O, Ge–O, Si–Si and Si–N. With zero-point energies, r²SCAN+rVV10's lowest energies of reaction were 0.5 to 1.6 eV under four measured enthalpies, in silica, a sodium silicate and amorphous silicon, with one sign right. That mean error of 1.1 eV, or 530% of their size, misses both our first mark of 35% and the looser 0.3 eV that replaced it. Looking afterwards, we found each measured value between our lowest and typical ones, so these quickly made cells' most strained bonds are probably weaker than those that such measurements see. Only two of three measured orders were right, as H₂ came out harder to free from silicon than from its nitride. Two barriers met their mark of 25% on average, which says little: H₂'s release from silicon was 36% too high, and SiO₂'s typical barrier for H₂O matched a value that a model only extrapolates from the growth of cracks.", "known_errors": "In 14 such reactions of small molecules, all four functionals put the top too low against CCSD(T), by 0.16 to 0.23 eV on average (12 to 18%). So their agreement doesn't bound the error, and a rate may be 10³ to 10⁴ times too high at 25 °C, though tunnelling would raise the true one. Their energies of reaction were 0.03 to 0.05 eV off (4 to 8%). At 26 bonds in films, none of them a sulphide or selenide, our second DFT code agreed in r²SCAN+rVV10 to about 0.01 eV (1 to 2%). So did a 2×2×2 mesh, but for In₂O₃ and silicon's Si–Si, where it was 0.05 to 0.08 eV higher (3 to 13%). The search can miss the molecule's lowest pose near a bond, which leaves a barrier too low. The rest is by the learned potential. In a cell twice as wide, tops moved by 0.05 eV on average (3%) and products by 0.08 eV (13%), mostly down. The choice of random bonds leaves a typical value unsure by about 0.2 eV (11% of a top, and 27% of an energy of reaction), and a lowest value depends on these cells' few most strained bonds. In eight cases of silicon's compounds with no metal, a search with twice the effort moved no lowest or median top or energy of reaction by over 0.07 eV (7% of their mean size).", "definitions": "The molecule H–Y splits across one of the film's bonds M–X, to give M–Y and X–H. Here M is Si, X is Si, and Y is the molecule's Cl. Energies over the free gas include the strain of making room in a cell of fixed volume, which a surface would spare, and which can outweigh the bonds' own energies in a dense film or for a large molecule. The molecule reacts alone, inside the film. A second molecule, a surface, a charge or a radical can lower the barrier greatly. Other reactions, as where H goes to an atom that isn't bonded to M, weren't searched, and may be easier or end lower. These products too may lie lower once they have moved further apart. The top is the path's highest saddle, and the barrier counts from the lowest minimum found before it, which is usually the intact molecule near the bond or bound to M. Its way through the film to that minimum isn't included, and may be the slower step. The potential also proposed other forms of the molecule and of the products near the path's two ends, and the ways between those and the path weren't followed. The energy of reaction is that of the products' lowest form found. Where the film relaxed lower once the gas was taken away, energies count from that. Rates are for one bond, by harmonic transition-state theory, with no tunnelling or back reaction. Only the molecule, M, X and X's own H vibrate, none more softly than 60 cm⁻¹. A prefactor goes with the barrier as given, and so holds the zero-point term. The rate at 1 bar is the rate once there times the chance that a molecule is there, in equilibrium with an ideal gas, and free energies have each gas at 1 bar. The film needn't last at these temperatures.", "search": "The cells have 132 such bonds, counting each from both ends. The potential searched 24 at random, and 24 more whose tops or products were their cell's lowest in a quicker look at the rest. At the random ones it found a saddle at 15 and products that didn't last at 9. Those counts aren't DFT's.", "summary_eV": {"the lowest top over the free gas": {"r²SCAN+rVV10": 0.7, "r²SCAN": 0.98, "rev-vdW-DF2": 0.76, "PBE0-D3(BJ)": 0.86}, "the barrier at the bond with the lowest top": {"r²SCAN+rVV10": 1.13, "r²SCAN": 1.13, "rev-vdW-DF2": 1.12, "PBE0-D3(BJ)": 1.25}, "the lowest energy of reaction": {"r²SCAN+rVV10": -1.16, "r²SCAN": -0.88, "rev-vdW-DF2": -0.95, "PBE0-D3(BJ)": -1.06}, "a typical top over the free gas": {"r²SCAN+rVV10": 1.62, "r²SCAN": 1.92, "rev-vdW-DF2": 1.69, "PBE0-D3(BJ)": 1.81, "note": "It's over 3 bonds. The potential found a path of this reaction's own at only 15 of 24 random bonds."}, "a typical barrier": {"r²SCAN+rVV10": 1.55, "r²SCAN": 1.55, "rev-vdW-DF2": 1.54, "PBE0-D3(BJ)": 1.67, "note": "It's over 3 bonds. The potential found a path of this reaction's own at only 15 of 24 random bonds."}, "a typical energy of reaction": {"r²SCAN+rVV10": -0.14, "r²SCAN": 0.16, "rev-vdW-DF2": -0.06, "PBE0-D3(BJ)": 0.02, "note": "It's over 3 bonds. The potential found a path of this reaction's own at only 15 of 24 random bonds."}}, "methods_agree_on": {"the sign of the lowest energy of reaction": true, "the sign of a typical energy of reaction": false, "the order of the bonds' tops": true, "the order of their energies of reaction": true}, "bonds": [{"cell": 1, "atoms_M_and_X": [23, 27], "chosen_for": "being typical", "outcome": "The path has one saddle. The products' lowest form is 0.86 eV under the path's own end.", "over_the_free_gas_and_the_bare_film_eV": {"before the top": {"r²SCAN+rVV10": 0.8, "r²SCAN": 1.12, "rev-vdW-DF2": 0.86, "PBE0-D3(BJ)": 0.86}, "top": {"r²SCAN+rVV10": 1.87, "r²SCAN": 2.18, "rev-vdW-DF2": 1.93, "PBE0-D3(BJ)": 2.05}, "products": {"r²SCAN+rVV10": -0.58, "r²SCAN": -0.29, "rev-vdW-DF2": -0.44, "PBE0-D3(BJ)": -0.48}}, "barrier_eV": {"r²SCAN+rVV10": 1.07, "r²SCAN": 1.07, "rev-vdW-DF2": 1.07, "PBE0-D3(BJ)": 1.19}, "r²SCAN+rVV10": {"zero-point_energies_to_add_eV": {"before the top": 0.07, "top": 0.01, "products": 0.1}, "top's_imaginary_wavenumber_with_the_rest_of_the_film_held_per_cm": 770, "bare_film": {"M's_neighbours_Å": "O 1.64, O 1.64, O 1.65, Si 2.37", "X's_neighbours_Å": "O 1.62, O 1.64, Si 2.37, Si 2.37", "angles_at_X_from_M_degrees": [99, 109, 117], "distances_Å": {"M–X": 2.37}, "Bader_charges": {"M": 2.3, "X": 1.96}, "gap_at_Γ_eV": {"r²SCAN+rVV10": 3.39, "PBE0-D3(BJ)": 5.01}}, "before the top": {"distances_Å": {"M–X": 2.39, "M–Y": 3.14, "Y–H": 1.32, "X–H": 3.33}, "Bader_charges": {"M": 2.25, "X": 1.93, "Y": -0.44, "H": 0.42}, "Y's_neighbours_Å": "H 1.32", "gap_at_Γ_eV": {"r²SCAN+rVV10": 3.42, "PBE0-D3(BJ)": 5.04}}, "top": {"distances_Å": {"M–X": 2.71, "M–Y": 3.03, "Y–H": 1.68, "X–H": 1.8}, "Bader_charges": {"M": 2.88, "X": 2.0, "Y": -0.54, "H": -0.47}, "other_bonds_changed": {"made": {"Si(M)–H(H)": 1}}, "gap_at_Γ_eV": {"r²SCAN+rVV10": 3.26, "PBE0-D3(BJ)": 4.85}}, "products": {"distances_Å": {"M–X": 4.05, "M–Y": 2.0, "Y–H": 4.55, "X–H": 1.48}, "Bader_charges": {"M": 3.18, "X": 2.44, "Y": -0.75, "H": -0.66}, "Y's_neighbours_Å": "Si 2.00", "gap_at_Γ_eV": {"r²SCAN+rVV10": 3.37, "PBE0-D3(BJ)": 4.99}}, "atoms_about_M_at_the_top_Å": "Si(M) 0.00 0.00 0.00; O -0.41 0.87 1.29; O -0.15 0.79 -1.40; O 1.57 -0.39 0.20; H(H) -1.55 -0.76 0.07; Si(X) -1.05 -2.49 0.22; Si 2.65 0.43 1.18; Si 0.83 1.76 -2.25; Cl(Y) -2.99 0.01 0.47; O -0.43 -2.61 1.71; O -0.14 -3.25 -0.87; O -2.78 2.50 1.66; Si -3.38 -2.80 -0.25; O -3.63 -1.91 -1.63; O -4.30 0.83 -1.96; O -4.26 -2.41 1.06", "rates": {"25 °C": {"log10_prefactor_per_s": 13.5, "log10_rate_once_there_per_s": -4.6, "log10_rate_at_1_bar_per_s": -26.5, "its_range_over_the_methods": [-31.8, -26.5], "free_energy_of_reaction_eV": -0.03}, "400 °C": {"log10_prefactor_per_s": 13.1, "log10_rate_once_there_per_s": 5.0, "log10_rate_at_1_bar_per_s": -8.9, "its_range_over_the_methods": [-11.2, -8.9], "free_energy_of_reaction_eV": 0.57}, "900 °C": {"log10_prefactor_per_s": 12.9, "log10_rate_once_there_per_s": 8.3, "log10_rate_at_1_bar_per_s": -2.7, "its_range_over_the_methods": [-4.1, -2.7], "free_energy_of_reaction_eV": 1.34}}}}, {"cell": 2, "atoms_M_and_X": [25, 35], "chosen_for": "a low top", "outcome": "The path has one saddle.", "over_the_free_gas_and_the_bare_film_eV": {"before the top": {"r²SCAN+rVV10": -0.43, "r²SCAN": -0.14, "rev-vdW-DF2": -0.36, "PBE0-D3(BJ)": -0.39}, "top": {"r²SCAN+rVV10": 0.7, "r²SCAN": 0.98, "rev-vdW-DF2": 0.76, "PBE0-D3(BJ)": 0.86}, "products": {"r²SCAN+rVV10": -0.27, "r²SCAN": 0.02, "rev-vdW-DF2": -0.19, "PBE0-D3(BJ)": -0.12}}, "barrier_eV": {"r²SCAN+rVV10": 1.13, "r²SCAN": 1.13, "rev-vdW-DF2": 1.12, "PBE0-D3(BJ)": 1.25}, "r²SCAN+rVV10": {"zero-point_energies_to_add_eV": {"before the top": 0.06, "top": 0.0, "products": 0.11}, "top's_imaginary_wavenumber_with_the_rest_of_the_film_held_per_cm": 769, "bare_film": {"M's_neighbours_Å": "O 1.64, O 1.65, Si 2.30, Si 2.40", "X's_neighbours_Å": "O 1.62, O 1.63, O 1.63, Si 2.30", "angles_at_X_from_M_degrees": [107, 108, 116], "distances_Å": {"M–X": 2.3}, "Bader_charges": {"M": 1.72, "X": 2.35}, "gap_at_Γ_eV": {"r²SCAN+rVV10": 3.02, "PBE0-D3(BJ)": 4.58}}, "before the top": {"distances_Å": {"M–X": 2.3, "M–Y": 3.51, "Y–H": 1.3, "X–H": 3.98}, "Bader_charges": {"M": 1.73, "X": 2.34, "Y": -0.37, "H": 0.36}, "Y's_neighbours_Å": "H 1.30", "gap_at_Γ_eV": {"r²SCAN+rVV10": 3.05, "PBE0-D3(BJ)": 4.62}}, "top": {"distances_Å": {"M–X": 2.54, "M–Y": 2.85, "Y–H": 1.74, "X–H": 1.77}, "Bader_charges": {"M": 1.92, "X": 2.92, "Y": -0.56, "H": -0.54}, "other_bonds_changed": {"made": {"Si(M)–H(H)": 1}}, "gap_at_Γ_eV": {"r²SCAN+rVV10": 3.03, "PBE0-D3(BJ)": 4.6}}, "products": {"distances_Å": {"M–X": 3.47, "M–Y": 2.08, "Y–H": 2.63, "X–H": 1.45}, "Bader_charges": {"M": 2.1, "X": 3.12, "Y": -0.75, "H": -0.66}, "Y's_neighbours_Å": "Si 2.08", "gap_at_Γ_eV": {"r²SCAN+rVV10": 3.09, "PBE0-D3(BJ)": 4.66}}, "atoms_about_M_at_the_top_Å": "Si(M) 0.00 0.00 0.00; O 1.31 0.44 0.86; O -1.16 -0.26 1.13; H(H) -0.89 1.01 -1.05; Si 0.74 -1.46 -1.70; Si(X) 0.18 2.40 -0.81; Cl(Y) -1.97 0.09 -2.05; O 1.44 2.23 -1.78; O 0.60 3.12 0.55; O -1.05 3.17 -1.49; O -4.43 0.19 -0.39; Si -1.35 3.65 -3.02", "rates": {"25 °C": {"log10_prefactor_per_s": 13.2, "log10_rate_once_there_per_s": -5.8, "log10_rate_at_1_bar_per_s": -6.5, "its_range_over_the_methods": [-11.2, -6.5], "free_energy_of_reaction_eV": 0.28}, "400 °C": {"log10_prefactor_per_s": 12.8, "log10_rate_once_there_per_s": 4.3, "log10_rate_at_1_bar_per_s": 0.2, "its_range_over_the_methods": [-1.9, 0.2], "free_energy_of_reaction_eV": 0.88}, "900 °C": {"log10_prefactor_per_s": 12.6, "log10_rate_once_there_per_s": 7.8, "log10_rate_at_1_bar_per_s": 2.6, "its_range_over_the_methods": [1.4, 2.6], "free_energy_of_reaction_eV": 1.64}}}}, {"cell": 2, "atoms_M_and_X": [36, 13], "chosen_for": "being typical", "outcome": "The path has one saddle. The products' lowest form is 0.19 eV under the path's own end.", "over_the_free_gas_and_the_bare_film_eV": {"before the top": {"r²SCAN+rVV10": -0.34, "r²SCAN": -0.05, "rev-vdW-DF2": -0.25, "PBE0-D3(BJ)": -0.28}, "top": {"r²SCAN+rVV10": 1.46, "r²SCAN": 1.76, "rev-vdW-DF2": 1.49, "PBE0-D3(BJ)": 1.65}, "products": {"r²SCAN+rVV10": 0.07, "r²SCAN": 0.38, "rev-vdW-DF2": 0.01, "PBE0-D3(BJ)": 0.29}}, "barrier_eV": {"r²SCAN+rVV10": 1.81, "r²SCAN": 1.81, "rev-vdW-DF2": 1.74, "PBE0-D3(BJ)": 1.93}, "r²SCAN+rVV10": {"zero-point_energies_to_add_eV": {"before the top": 0.06, "top": 0.0, "products": 0.1}, "top's_imaginary_wavenumber_with_the_rest_of_the_film_held_per_cm": 722, "bare_film": {"M's_neighbours_Å": "O 1.65, Si 2.29, Si 2.29, Si 2.31", "X's_neighbours_Å": "O 1.62, O 1.62, O 1.63, Si 2.31", "angles_at_X_from_M_degrees": [105, 111, 116], "distances_Å": {"M–X": 2.31}, "Bader_charges": {"M": 1.27, "X": 2.32}, "gap_at_Γ_eV": {"r²SCAN+rVV10": 3.02, "PBE0-D3(BJ)": 4.58}}, "before the top": {"distances_Å": {"M–X": 2.3, "M–Y": 4.03, "Y–H": 1.31, "X–H": 4.28}, "Bader_charges": {"M": 1.19, "X": 2.31, "Y": -0.38, "H": 0.37}, "Y's_neighbours_Å": "H 1.31", "gap_at_Γ_eV": {"r²SCAN+rVV10": 3.07, "PBE0-D3(BJ)": 4.63}}, "top": {"distances_Å": {"M–X": 2.54, "M–Y": 2.75, "Y–H": 1.84, "X–H": 1.83}, "Bader_charges": {"M": 1.03, "X": 2.9, "Y": -0.56, "H": -0.58}, "other_bonds_changed": {"made": {"Si(M)–H(H)": 1}}, "gap_at_Γ_eV": {"r²SCAN+rVV10": 2.98, "PBE0-D3(BJ)": 4.46}}, "products": {"distances_Å": {"M–X": 4.08, "M–Y": 2.09, "Y–H": 5.38, "X–H": 1.46}, "Bader_charges": {"M": 1.44, "X": 3.12, "Y": -0.74, "H": -0.67}, "Y's_neighbours_Å": "Si 2.09", "gap_at_Γ_eV": {"r²SCAN+rVV10": 3.1, "PBE0-D3(BJ)": 4.66}}, "atoms_about_M_at_the_top_Å": "Si(M) 0.00 0.00 0.00; O 1.32 0.91 0.30; H(H) -0.80 0.92 -1.11; Si -1.84 -0.08 1.34; Si 1.09 -2.02 0.15; Si(X) -0.99 -0.47 -2.29; Cl(Y) -1.02 2.54 -0.28; O 1.36 -1.95 1.78; O -3.15 0.20 0.46; O -2.21 -1.45 -1.89; O 0.12 -1.35 -3.05; O -1.51 0.76 -3.18; Si -2.07 2.29 -3.29; O -0.87 3.34 -3.07", "rates": {"25 °C": {"log10_prefactor_per_s": 13.6, "log10_rate_once_there_per_s": -16.9, "log10_rate_at_1_bar_per_s": -19.3, "its_range_over_the_methods": [-24.4, -19.3], "free_energy_of_reaction_eV": 0.62}, "400 °C": {"log10_prefactor_per_s": 13.1, "log10_rate_once_there_per_s": -0.4, "log10_rate_at_1_bar_per_s": -5.5, "its_range_over_the_methods": [-7.8, -5.5], "free_energy_of_reaction_eV": 1.21}, "900 °C": {"log10_prefactor_per_s": 13.0, "log10_rate_once_there_per_s": 5.2, "log10_rate_at_1_bar_per_s": -0.7, "its_range_over_the_methods": [-2.0, -0.7], "free_energy_of_reaction_eV": 1.98}}}}, {"cell": 3, "atoms_M_and_X": [1, 18], "chosen_for": "low products", "outcome": "The path has 3 saddles. The barrier counts from another minimum of the molecule's, which lies 0.08 eV under the path's start.", "over_the_free_gas_and_the_bare_film_eV": {"before the top": {"r²SCAN+rVV10": -0.22, "r²SCAN": 0.06, "rev-vdW-DF2": -0.15, "PBE0-D3(BJ)": -0.16}, "top": {"r²SCAN+rVV10": 1.45, "r²SCAN": 1.77, "rev-vdW-DF2": 1.47, "PBE0-D3(BJ)": 1.64}, "products": {"r²SCAN+rVV10": -1.16, "r²SCAN": -0.88, "rev-vdW-DF2": -0.95, "PBE0-D3(BJ)": -1.06}}, "barrier_eV": {"r²SCAN+rVV10": 1.68, "r²SCAN": 1.7, "rev-vdW-DF2": 1.63, "PBE0-D3(BJ)": 1.8}, "r²SCAN+rVV10": {"zero-point_energies_to_add_eV": {"before the top": 0.06, "top": 0.05, "products": 0.09}, "top's_imaginary_wavenumber_with_the_rest_of_the_film_held_per_cm": 204, "each_step's_start,_saddle_and_end_over_the_path's_start,_at_the_search's_settings,_eV": [[0.0, 1.47, 0.51], [0.51, 0.73, 0.03], [0.03, 1.63, -0.99]], "bare_film": {"M's_neighbours_Å": "O 1.64, O 1.65, Si 2.36, Si 2.42", "X's_neighbours_Å": "O 1.64, O 1.64, Si 2.35, Si 2.42", "angles_at_X_from_M_degrees": [102, 111, 117], "distances_Å": {"M–X": 2.42}, "Bader_charges": {"M": 1.64, "X": 1.68}, "gap_at_Γ_eV": {"r²SCAN+rVV10": 3.04, "PBE0-D3(BJ)": 4.65}}, "before the top": {"distances_Å": {"M–X": 2.42, "M–Y": 6.09, "Y–H": 1.31, "X–H": 6.29}, "Bader_charges": {"M": 1.62, "X": 1.7, "Y": -0.43, "H": 0.4}, "Y's_neighbours_Å": "H 1.31", "gap_at_Γ_eV": {"r²SCAN+rVV10": 3.06, "PBE0-D3(BJ)": 4.67}}, "top": {"distances_Å": {"M–X": 3.46, "M–Y": 2.08, "Y–H": 3.66, "X–H": 1.84}, "Bader_charges": {"M": 2.1, "X": 1.71, "Y": -0.75, "H": -0.73}, "other_bonds_changed": {"made": {"Si–H(H)": 1}}, "gap_at_Γ_eV": {"r²SCAN+rVV10": 2.62, "PBE0-D3(BJ)": 4.15}}, "products": {"distances_Å": {"M–X": 4.32, "M–Y": 2.05, "Y–H": 4.76, "X–H": 1.49}, "Bader_charges": {"M": 2.1, "X": 2.28, "Y": -0.75, "H": -0.66}, "Y's_neighbours_Å": "Si 2.05", "gap_at_Γ_eV": {"r²SCAN+rVV10": 3.24, "PBE0-D3(BJ)": 4.88}}, "atoms_about_M_at_the_top_Å": "Si(M) 0.00 0.00 0.00; O 0.99 -0.47 -1.20; O -0.74 -1.32 0.63; Cl(Y) 0.69 0.82 1.78; Si -1.38 1.74 -0.67; Si -1.13 -1.67 2.18; Si(X) 2.74 2.11 -0.10; O 1.61 3.31 -0.19; O 3.26 0.46 2.70; Si 3.62 2.02 2.39; O 3.86 2.58 -1.23; H(H) 3.50 3.10 1.25; O 2.77 2.92 3.45; Si 4.73 1.61 -2.20; Si 5.87 1.98 2.31", "rates": {"25 °C": {"log10_prefactor_per_s": 12.1, "log10_rate_once_there_per_s": -16.2, "log10_rate_at_1_bar_per_s": -20.2, "its_range_over_the_methods": [-25.5, -20.2], "free_energy_of_reaction_eV": -0.63}, "400 °C": {"log10_prefactor_per_s": 12.0, "log10_rate_once_there_per_s": -0.6, "log10_rate_at_1_bar_per_s": -6.3, "its_range_over_the_methods": [-8.6, -6.3], "free_energy_of_reaction_eV": -0.03}, "900 °C": {"log10_prefactor_per_s": 11.9, "log10_rate_once_there_per_s": 4.7, "log10_rate_at_1_bar_per_s": -1.4, "its_range_over_the_methods": [-2.7, -1.4], "free_energy_of_reaction_eV": 0.75}}}}, {"cell": 3, "atoms_M_and_X": [3, 34], "chosen_for": "being typical", "outcome": "The path has one saddle. The barrier counts from another minimum of the molecule's, which lies 0.32 eV under the path's start. The products' lowest form is 0.59 eV under the path's own end.", "over_the_free_gas_and_the_bare_film_eV": {"before the top": {"r²SCAN+rVV10": -0.23, "r²SCAN": 0.04, "rev-vdW-DF2": -0.16, "PBE0-D3(BJ)": -0.18}, "top": {"r²SCAN+rVV10": 1.53, "r²SCAN": 1.82, "rev-vdW-DF2": 1.66, "PBE0-D3(BJ)": 1.72}, "products": {"r²SCAN+rVV10": 0.1, "r²SCAN": 0.4, "rev-vdW-DF2": 0.26, "PBE0-D3(BJ)": 0.25}}, "barrier_eV": {"r²SCAN+rVV10": 1.76, "r²SCAN": 1.78, "rev-vdW-DF2": 1.82, "PBE0-D3(BJ)": 1.9}, "r²SCAN+rVV10": {"zero-point_energies_to_add_eV": {"before the top": 0.04, "top": 0.02, "products": 0.09}, "top's_imaginary_wavenumber_with_the_rest_of_the_film_held_per_cm": 600, "bare_film": {"M's_neighbours_Å": "O 1.61, O 1.62, O 1.63, Si 2.33", "X's_neighbours_Å": "O 1.67, Si 2.30, Si 2.33, Si 2.34", "angles_at_X_from_M_degrees": [104, 108, 114], "distances_Å": {"M–X": 2.33}, "Bader_charges": {"M": 2.25, "X": 1.04}, "gap_at_Γ_eV": {"r²SCAN+rVV10": 3.04, "PBE0-D3(BJ)": 4.65}}, "before the top": {"distances_Å": {"M–X": 2.33, "M–Y": 4.44, "Y–H": 1.28, "X–H": 5.34}, "Bader_charges": {"M": 2.23, "X": 1.16, "Y": -0.3, "H": 0.32}, "Y's_neighbours_Å": "H 1.28", "gap_at_Γ_eV": {"r²SCAN+rVV10": 3.02, "PBE0-D3(BJ)": 4.63}}, "top": {"distances_Å": {"M–X": 2.67, "M–Y": 2.82, "Y–H": 1.8, "X–H": 1.69}, "Bader_charges": {"M": 3.06, "X": 0.96, "Y": -0.59, "H": -0.68}, "other_bonds_changed": {"made": {"Si(M)–H(H)": 1}}, "gap_at_Γ_eV": {"r²SCAN+rVV10": 2.94, "PBE0-D3(BJ)": 4.51}}, "products": {"distances_Å": {"M–X": 4.34, "M–Y": 2.03, "Y–H": 4.77, "X–H": 1.5}, "Bader_charges": {"M": 3.2, "X": 1.5, "Y": -0.77, "H": -0.64}, "Y's_neighbours_Å": "Si 2.03", "gap_at_Γ_eV": {"r²SCAN+rVV10": 3.08, "PBE0-D3(BJ)": 4.68}}, "atoms_about_M_at_the_top_Å": "Si(M) 0.00 0.00 0.00; O 0.12 -1.48 -0.55; O -1.00 0.28 1.20; O -0.51 0.89 -1.25; H(H) 1.36 0.11 0.93; Si(X) 2.58 0.68 -0.09; Cl(Y) 1.29 -1.12 2.24; Si -1.36 0.28 -2.49; O 3.12 -0.64 -0.89; Si 2.57 2.38 -1.65; O 2.32 1.78 2.86; Si 3.53 1.04 2.04; O 4.14 -0.33 2.72; O 0.87 -3.79 3.15; O 3.37 -2.75 3.55", "rates": {"25 °C": {"log10_prefactor_per_s": 12.3, "log10_rate_once_there_per_s": -17.5, "log10_rate_at_1_bar_per_s": -20.9, "its_range_over_the_methods": [-25.8, -20.9], "free_energy_of_reaction_eV": 0.63}, "400 °C": {"log10_prefactor_per_s": 11.9, "log10_rate_once_there_per_s": -1.3, "log10_rate_at_1_bar_per_s": -6.3, "its_range_over_the_methods": [-8.5, -6.3], "free_energy_of_reaction_eV": 1.23}, "900 °C": {"log10_prefactor_per_s": 11.7, "log10_rate_once_there_per_s": 4.1, "log10_rate_at_1_bar_per_s": -1.2, "its_range_over_the_methods": [-2.5, -1.2], "free_energy_of_reaction_eV": 2.0}}}}, {"cell": 3, "atoms_M_and_X": [38, 31], "chosen_for": "a low top", "outcome": "The path has 2 saddles.", "over_the_free_gas_and_the_bare_film_eV": {"before the top": {"r²SCAN+rVV10": -0.42, "r²SCAN": -0.14, "rev-vdW-DF2": -0.35, "PBE0-D3(BJ)": -0.37}, "top": {"r²SCAN+rVV10": 0.74, "r²SCAN": 1.02, "rev-vdW-DF2": 0.91, "PBE0-D3(BJ)": 0.94}, "products": {"r²SCAN+rVV10": -0.9, "r²SCAN": -0.65, "rev-vdW-DF2": -0.59, "PBE0-D3(BJ)": -0.82}}, "barrier_eV": {"r²SCAN+rVV10": 1.16, "r²SCAN": 1.16, "rev-vdW-DF2": 1.26, "PBE0-D3(BJ)": 1.31}, "r²SCAN+rVV10": {"zero-point_energies_to_add_eV": {"before the top": 0.05, "top": 0.0, "products": 0.12}, "top's_imaginary_wavenumber_with_the_rest_of_the_film_held_per_cm": 613, "each_step's_start,_saddle_and_end_over_the_path's_start,_at_the_search's_settings,_eV": [[0.0, 1.19, 0.18], [0.18, 0.79, -0.42]], "bare_film": {"M's_neighbours_Å": "O 1.62, O 1.63, O 1.64, Si 2.38", "X's_neighbours_Å": "O 1.64, O 1.66, Si 2.31, Si 2.38", "angles_at_X_from_M_degrees": [108, 108, 115], "distances_Å": {"M–X": 2.38}, "Bader_charges": {"M": 2.36, "X": 1.84}, "gap_at_Γ_eV": {"r²SCAN+rVV10": 3.04, "PBE0-D3(BJ)": 4.65}}, "before the top": {"distances_Å": {"M–X": 2.38, "M–Y": 4.09, "Y–H": 1.29, "X–H": 2.78}, "Bader_charges": {"M": 2.41, "X": 1.81, "Y": -0.35, "H": 0.34}, "Y's_neighbours_Å": "H 1.29", "gap_at_Γ_eV": {"r²SCAN+rVV10": 3.03, "PBE0-D3(BJ)": 4.64}}, "top": {"distances_Å": {"M–X": 2.71, "M–Y": 3.31, "Y–H": 1.83, "X–H": 1.77}, "Bader_charges": {"M": 3.05, "X": 1.87, "Y": -0.63, "H": -0.63}, "other_bonds_changed": {"made": {"Si(M)–H(H)": 1}}, "gap_at_Γ_eV": {"r²SCAN+rVV10": 2.99, "PBE0-D3(BJ)": 4.6}}, "products": {"distances_Å": {"M–X": 3.52, "M–Y": 2.05, "Y–H": 2.74, "X–H": 1.46}, "Bader_charges": {"M": 3.21, "X": 2.47, "Y": -0.76, "H": -0.67}, "Y's_neighbours_Å": "Si 2.05", "gap_at_Γ_eV": {"r²SCAN+rVV10": 3.0, "PBE0-D3(BJ)": 4.62}}, "atoms_about_M_at_the_top_Å": "Si(M) 0.00 0.00 0.00; O 0.24 -0.16 -1.57; O 1.34 -0.15 0.86; O -0.71 1.38 0.39; H(H) -1.08 -1.29 0.08; Si(X) -1.91 -1.04 1.63; O -1.61 0.00 2.85; Cl(Y) -1.93 -2.49 -1.01; O -3.33 -0.61 1.04; Si -1.27 -3.05 2.56", "rates": {"25 °C": {"log10_prefactor_per_s": 13.2, "log10_rate_once_there_per_s": -6.4, "log10_rate_at_1_bar_per_s": -7.0, "its_range_over_the_methods": [-11.6, -7.0], "free_energy_of_reaction_eV": -0.34}, "400 °C": {"log10_prefactor_per_s": 12.7, "log10_rate_once_there_per_s": 4.1, "log10_rate_at_1_bar_per_s": 0.1, "its_range_over_the_methods": [-2.0, 0.1], "free_energy_of_reaction_eV": 0.26}, "900 °C": {"log10_prefactor_per_s": 12.6, "log10_rate_once_there_per_s": 7.6, "log10_rate_at_1_bar_per_s": 2.7, "its_range_over_the_methods": [1.5, 2.7], "free_energy_of_reaction_eV": 1.05}}}}], "run_times": ["r²SCAN+rVV10 relaxation of the film alone, in VASP, 3 runs (110 atoms): 192 to 316 s each on 16 vCPUs (AMD EPYC, Intel Xeon).", "a search for the reaction's paths with the learned potential PET-MAD and D3(BJ), 3 runs (112 atoms): 4,319 to 5,905 s each on 8 vCPUs (AMD EPYC, Intel Xeon).", "r²SCAN+rVV10 search for the saddle and its two sides, in VASP, with the learned potential PET-MAD choosing the steps, 6 runs (112 atoms): 1,953 to 6,435 s each on 16 vCPUs (AMD EPYC).", "r²SCAN+rVV10 relaxation of the products, in VASP, with the learned potential PET-MAD choosing the steps, 6 runs (112 atoms): 222 to 512 s each on 16 vCPUs (AMD EPYC).", "single points in r²SCAN+rVV10, then rev-vdW-DF2, then r²SCAN, then PBE0-D3(BJ), in VASP, 22 runs (2 to 112 atoms): 176 to 3,730 s each on 16 vCPUs (AMD EPYC, Intel Xeon).", "r²SCAN+rVV10 vibrations of the reacting atoms, by finite differences, in VASP, 24 runs (110 to 112 atoms): 539 to 3,139 s each on 16 vCPUs (AMD EPYC, Intel Xeon).", "r²SCAN+rVV10 single points with no spin, opposed spins and as a triplet, in VASP, 12 runs (112 atoms): 425 to 1,024 s each on 16 vCPUs (AMD EPYC, Intel Xeon).", "r²SCAN+rVV10 relaxation of the film once the gas is taken out, in VASP, with the learned potential PET-MAD choosing the steps, 6 runs (110 atoms): 249 to 691 s each on 16 vCPUs (AMD EPYC, Intel Xeon).", "r²SCAN+rVV10 relaxation and vibrations of the free gas, in VASP (2 atoms): 303 s on 16 vCPUs (Intel Xeon)."]}